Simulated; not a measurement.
{"formula": "YPdBi", "space_group": "F-43m", "property": "point defect", "of": {"defect": "interstitial H"}, "method": {"name": "HSE06 supercell at one k-point, with the atoms held where r²SCAN left them after a search in PBEsol, and corrected for its size", "program": "VASP 6.6.1, with our DFT code for the band gap and the permittivities, and pydefect 0.10.1 for the correction", "known_error": "Hydrogen's levels were 0.09 eV from measured ones on average in eight semiconductors."}, "notes": ["Charges from +1 to −1 were calculated, in a supercell of 48 atoms whose images lie 11.6 Å apart. There, at one mean-value k-point, away from Γ, VASP relaxed eleven defect structures with PBEsol, and then, with r²SCAN, the best at each charge that the defect held. A relaxation stops, often at its first step in the second functional, once it is predicted to gain under 4 meV more in the first or 8 meV in the second, and that gain is counted. One that runs out of steps may have up to 50 meV left. The size correction (after Kumagai and Oba) uses a static permittivity of 19.9, from our DFT code's perturbation theory with r²SCAN. That functional gives this crystal a direct gap of only 0.18 eV, so the permittivity is a rough one, from a coarse k-mesh that avoids the points of high symmetry.", "This method can miss carriers that trap themselves on low-spin Co in its oxides, so it may miss one on Pd here, and a shallow level may in truth be deep.", "Only its likeliest places were calculated, so a lower one may have been missed. Only the nearest neighbours are listed, so longer bonds may be left out.", "A shallow level's depth isn't the hybrid's own, since the model takes its mass and permittivity from the study in r²SCAN.", "The remaining notes are on the crystal's structure and ground state.", "The ground state's two gaps alone don't show whether spin–orbit coupling has inverted the bands.", "Without spin–orbit coupling, the gap in r²SCAN of a compound of Pb, Bi or Po can be far wider than the real one, as it is in PbTe and Bi₂Te₃.", "With spin–orbit coupling a gap in r²SCAN is usually too narrow, unless the bands are inverted, so it needn't be nearer the real one than the gap without."], "structure": {"cell": {"a": 6.686}, "sites": [["Y", "4a", 0, 0, 0], ["Pd", "4c", 0.25, 0.25, 0.25], ["Bi", "4b", 0.5, 0.5, 0.5]], "relaxed_in": "r²SCAN", "starting_structure": "a calculated one from the Materials Project"}, "values": {"host_band_gap_eV": 0.3, "stable_charges": [0, -1], "transition_levels": [{"charges": "0/-1", "above_valence_band_eV": 0.0, "below_conduction_band_eV": 0.3, "kind": "shallow acceptor"}]}, "ground_state": {"method": "r²SCAN", "program": "our DFT code", "energy_above_hull_meV_per_atom": 0, "magnetic_order": "none"}, "notes_on_the_results": {"notes": ["VASP then ran HSE06 on three of the defect's structures and on the perfect cell, with the atoms held. Those are the states that were stable in r²SCAN or might become so, and the hybrid hasn't tested any other charge. The valence-band top is the perfect cell's highest level, moved by r²SCAN's step from its k-point to the true top, and the gap of 0.3 eV is HSE06's by our DFT code. These values leave out spin–orbit coupling, which narrows the ground state's gap by 0.12 eV.", "As the Fermi level rises through the gap, the defect's charge goes from 0 to −1. (0/−1) is shallow: no deeper state of its hole was found, and a hydrogen-like model with a calculated band mass of 0.26 free-electron masses binds it by under 0.01 eV. No positive state was found to be stable in the gap (though the crossing (+1/−1) lies only 0.09 eV inside the valence band).", "Counting from the valence-band top, the study from r²SCAN's energies, in the same gap, has (0/−1) shallow, under 0.01 eV from the valence-band top by a hydrogen-like model.", "At a charge of −1, it has 4 Y at 2.64 to 2.74 Å and 4 Bi at 2.95 to 3.02 Å.", "In HSE06 some of the charge is in a band at a charge of 0, so that state is left out.", "These further numbers aren't settled. A state at a charge of 0 isn't counted, since some of the charge is in a band. If it is counted, then by HSE06's own states, at +1, 0 and −1, (0/−1) lies 0.37 eV inside the valence band. The energy of so spread an electron depends on the cell. At its one k-point, the perfect crystal's lowest empty level lies 0.11 eV above the conduction-band bottom, and the electron gains up to 0.11 eV by exchange with itself."]}, "run_times": {"this_property": ["Our DFT code, r²SCAN single point (3 atoms, 5×5×5 k-mesh): 5 s on 4 vCPUs (AMD EPYC).", "Our DFT code, HSE06 single point with band energies, 4 runs (3 atoms, 6×6×6 k-mesh): from 14 s (bands at 1 k-point) to 19 s (bands at 2 k-points) on 16 vCPUs (AMD EPYC), summing to 68 s.", "Our DFT code, r²SCAN single point with band energies (3 atoms, 6×6×6 k-mesh, bands at 4 k-points): 6 s on 4 vCPUs (AMD EPYC).", "Our DFT code, r²SCAN DFPT permittivity and Born charges with their ground state (3 atoms, 5×5×5 k-mesh): 35 s on 4 vCPUs (AMD EPYC).", "Our DFT code, r²SCAN DFPT Γ-point phonons with their ground state (3 atoms, 5×5×5 k-mesh): 47 s on 4 vCPUs (AMD EPYC).", "pydefect, finite-size charge corrections, 13 runs: 2 to 3 s each on 4 vCPUs, summing to 27 s.", "Its runs, timed or not, include those on the perfect crystal, and the semilocal search for the defect's structures."]}}